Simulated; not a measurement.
{"formula": "Ti5TaFe4", "space_group": "P4/mmm", "property": "Mössbauer parameters", "of": {"nucleus": "57Fe"}, "method": {"name": "r²SCAN", "program": "dft", "known_error": "In our tests its isomer shifts missed 37 measured ones by 0.07 mm/s on average, and its splittings were typically a quarter off, but far more in FeSi, FeP and FeSe and where d orbitals are nearly degenerate."}, "notes": ["The parameters are for atoms at rest. Velocities are for the γ ray of 14.41 keV. The splitting has the sign of eQVzz, for the excited level's tabulated quadrupole moment Q of +160 mb (Stone, IAEA, INDC(NDS)-0833, 2021). A site's number counts its element's sites in the structure's order.", "The isomer shift is against α-iron, at room temperature, from the density at the nucleus by a straight line that is fitted to the measured shifts of 37 sites.", "Spin–orbit coupling is left out, which can move the gradients at and beside Ta. In our tests it moved some heavy elements' by next to nothing, and Bi's in Bi₂Se₃ by over half.", "The remaining notes are on the crystal's structure and ground state.", "r²SCAN puts the magnetic metals Cr, Fe and Co too low in energy beside many of their compounds, so one that has been made can seem unstable, most of all where that element is among its competing phases."], "structure": {"cell": {"a": 2.949, "c": 15.705}, "sites": [["Ti", "1a", 0, 0, 0], ["Ti", "2g", 0, 0, 0.1868], ["Ti", "2g", 0, 0, 0.3733], ["Ta", "1d", 0.5, 0.5, 0.5], ["Fe", "2h", 0.5, 0.5, 0.0935], ["Fe", "2h", 0.5, 0.5, 0.2806]], "relaxed_in": "r²SCAN", "starting_structure": "a calculated one from the Alexandria database"}, "values": {"sites": {"Fe1": {"isomer_shift_mm_per_s": -0.27, "quadrupole_splitting_mm_per_s": -0.06, "Vzz_1e21_V_per_m2": -0.37, "asymmetry": 0, "Vzz_axis": "along c"}, "Fe2": {"isomer_shift_mm_per_s": -0.28, "quadrupole_splitting_mm_per_s": 0.0, "Vzz_1e21_V_per_m2": 0.016, "asymmetry": 0, "Vzz_axis": "along c"}}, "mean_isomer_shift_mm_per_s": -0.28}, "ground_state": {"method": "r²SCAN", "program": "dft", "energy_above_hull_meV_per_atom": 25, "magnetic_order": "none"}, "notes_on_the_results": {"notes": ["By Löwdin's projections, Fe1's d orbitals hold 6.99 electrons, and dxy + dx²−y² − (dxz + dyz)/2 − dz² is −0.01, with z along the axis of Vzz; Fe2's d orbitals hold 7.00 electrons, and dxy + dx²−y² − (dxz + dyz)/2 − dz² is −0.01, with z along the axis of Vzz. These counts move charge from anions to cations, so they compare only between sites with like neighbours, and to about 0.03 electron. A positive imbalance makes Vzz more positive, but uneven p orbitals, which aren't counted, often outweigh it."]}, "run_times": {"this_property": ["r²SCAN single point with electric field gradients (10 atoms, 2,904 k-points): 22 s on 16 vCPUs (AMD EPYC).", "r²SCAN single point with electric field gradients (10 atoms, 1,350 k-points): 54 s on 4 vCPUs (AMD EPYC).", "r²SCAN single point (10 atoms, 676 k-points): 37 s on 4 vCPUs (AMD EPYC).", "Together these used 12 vCPU-minutes."]}}